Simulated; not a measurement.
{"formula": "PtS2", "space_group": "P-3m1", "property": "pair of antisites", "of": {"defect": "Pt and S on each other's sites", "charge": 0}, "method": {"name": "r²SCAN+rVV10 supercell, relaxed in a fixed cell", "program": "dft", "known_error": "It wasn't checked against measurement; in seven tests a larger cell changed it by up to 0.34 eV, and may change it by more where the two atoms aren't neighbours or leave their sites."}, "notes": ["Two nearby atoms of unlike elements, from among Pt and S, were exchanged in a supercell of 72 atoms that repeats every 10.3 Å, and all atoms were relaxed in the fixed cell.", "Only the neutral defect was calculated, though in a crystal with a gap a charged one may cost less.", "The values leave out spin–orbit coupling."], "caution": "Some of these results are doubtful; see the notes after them.", "values": {"energy_to_exchange_two_nearby_atoms_eV": 3.45}, "structure": {"cell": {"a": 3.552, "c": 5.127}, "sites": [["Pt", "1a", 0, 0, 0], ["S", "2d", "1/3", "2/3", 0.2391]], "relaxed_in": "r²SCAN+rVV10", "starting_structure": "a measured one from the Crystallography Open Database"}, "ground_state": {"method": "r²SCAN+rVV10", "program": "dft", "energy_above_hull_meV_per_atom": 0, "magnetic_order": "none"}, "notes_on_the_results": {"notes": ["The pair is Pt–S (2.39 Å), whose exchange takes 3.45 eV.", "The mean distance to the atoms that were nearest to each site goes from 2.39 to 2.50 Å with S on Pt's site and from 2.39 to 2.53 Å with Pt on S's site. The distances that shorten by 0.4 Å or more, to under 3.6 Å, are 1 Pt–S from 3.37 to 2.67 Å and 2 Pt–S from 3.37 to 2.86 Å.", "The crystal's gap in r²SCAN+rVV10 is 0.78 eV, and the swap leaves no level deep in it, and no free electrons or holes. Its filled levels lie up to about 0.2 eV above the valence band.", "A learned potential (PET-OMat) gave DFT its first guess, and found no other low minimum by pushing the atoms around this pair, leaving aside any in which it goes back. The relaxation kept any symmetry that the pair has, which may be all that stops its atoms from going back.", "The remaining notes are on the crystal's structure and ground state.", "At its size, the gap in r²SCAN+rVV10 is typically 20 to 40% too narrow, by our tests, and can be under half the real one."]}, "run_times": {"this_property": ["The learned potential PET-OMat, relaxations of a supercell with an antisite pair (72 atoms, 1 defect position): 33 s on 16 vCPUs (Intel Xeon).", "r²SCAN+rVV10 relaxation in a fixed cell, 2 runs (72 atoms, 12 k-points): 3.3 min (4 steps) and 7.5 min (7 steps) on 16 vCPUs.", "r²SCAN+rVV10 single point, 3 runs (72 atoms): from 96 s (36 k-points) to 2.7 min (12 k-points, spin-polarised) on 16 vCPUs (AMD EPYC), summing to 6.9 min.", "r²SCAN+rVV10 single point, 2 runs (3 atoms): 2 s (864 k-points) and 2 s (288 k-points) on 4 vCPUs (AMD EPYC).", "Together these used 4.9 vCPU-hours.", "Its runs, timed or not, include those on the perfect crystal."]}}